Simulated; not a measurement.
{"title": "Diffusion of Cu through NbC, by C vacancies", "series": ["Cu in conducting carbides, on a non-metal's site", "Guests in NbC, on the C site"], "method": "Plane-wave PAW DFT in our DFT code, in a neutral periodic cell of the ideal crystal, of fixed size, at 0 K, with no zero-point energy or spin–orbit coupling. The learned potential PET-OMat-S 1.0 proposed starting structures, and gives none of the values. r²SCAN relaxed them with quicker settings: a 2×2×2 k-mesh, a smearing of 0.2 eV, coarser grids, larger cores for a host's late metals, and plane waves that fade out around 390 eV. r²SCAN's energies are single points at those structures, on a 5×5×5 mesh (interpolated from a coarser one) with that cutoff at 450 eV and a search for lower electronic and magnetic states, and are extrapolated from a smearing of 0.1 eV to none. PBEsol, RPBE and optB86b-vdW gave single points on the coarse mesh, with spin only where r²SCAN has moments and with those structures stretched to each one's own lattice, and take r²SCAN's correction for the mesh. HSE06 did likewise at r²SCAN's lattice, for r²SCAN's lowest form and highest saddle alone, though a hybrid on so coarse a mesh is unreliable in a conductor.", "search": "The potential found 8 forms and tried 47 paths between them. r²SCAN then made 10 relaxations, screened the saddles that could matter by single points, and made 3 climbing-image elastic bands, from bent starts. No saddle's vibrations were calculated. The search allows one vacancy, within 5.8 Å of the guest, and at most one host atom on a wrong site, so it leaves out clusters of vacancies. This is diffusion through the perfect lattice, while in a real film grain boundaries are often much faster.", "definitions": "The migration barrier is the highest saddle of the lowest path found on which the guest can travel without end, over the defect's lowest form. The pair has to travel as a whole, so the vacancy must also get round the guest, or leave it and come back. A binding energy is positive where the two attract. The activation energies are the highest saddle over the lone guest on its site, with and without the cost of making the vacancy, and hold at low temperature while few guests are paired. But where a vacancy costs less than the binding energy, most guests on these sites are paired in equilibrium, so the one with equilibrium vacancies counts from the pair, and equals the migration barrier. Clusters aren't allowed for. A guest that prefers another sort of site has to pay that difference too. A removed host atom goes to a reservoir at either of two limits. Each is where the host meets that pure element (body-centred cubic Nb; diamond) or, if that comes first, where the other element's vacancies cost nothing. Each method has its own limits, which are named as in r²SCAN. These are outer bounds, which ignore antisites, the host's other compounds and any that the guest would form. A relaxation volume is by how much the defect would swell a free crystal, and directions are on the conventional cell's three axes.", "known_errors": "Against measurements, the main method's activation energies with equilibrium vacancies, taken at a pure element's chemical potential or midway between the two and not at these records' narrower limits, were 51% off on average (2.25 eV, and at worst 101% too high, for Mo in MoSi₂) for 10 cases in TiC, ZrC, NbC, NiAl, MoSi₂, TiSi₂, CoSi₂ and TiN, and 9 were too high. That misses our mark for the values. The other functionals erred alike. The cell's size and the search's limits explain a part. The rest, which wasn't tested, is probably that real samples are off stoichiometry, and diffuse by clusters of defects or along boundaries. So diffusion in a real film may be many decades faster. The barrier wasn't checked apart from the other terms. In tests, a final mesh 1.6 times as dense moved 9 barriers by 0.01 eV on average (0.4% of their size, and 0.03 eV at most), and 21 vacancies' formation energies by 0.03 eV on average (1.4% of their size, and 0.13 eV at most). Cells of twice the size moved 14 barriers by 0.09 eV on average (3.0% of their size, and 0.39 eV at most), and 12 vacancies' formation energies by 0.07 eV on average (2.3% of their size, and 0.29 eV at most). VASP in our DFT code's place moved 7 barriers by 0.01 eV on average (0.3% of their size, and 0.02 eV at most), and 4 vacancies' formation energies by 0.01 eV on average (0.3% of their size, and 0.02 eV at most). The search can miss a lower path or form. Of 53 routes that a test searched again, twice as hard and with other potentials, 4 ended with a saddle or a resting form over 0.1 eV lower, and 2 with one that much higher, by up to 23% of the barrier. Binding energies are less sure in proportion. The denser mesh moved 7 of them by 0.03 eV on average (9% of their size, and 0.06 eV at most), and the larger cells moved 10 by 0.04 eV (10%, and 0.14 eV at most).", "host": {"name": "NbC", "structure": "rock salt", "space_group": "Fm-3m (225)", "r²SCAN lattice constants, Å": [4.482, 4.482, 4.482], "r²SCAN bulk modulus, GPa": 311, "supercell": "128 sites, at least 12.68 Å from their images", "formation energy, eV per atom": {"r²SCAN": -0.69, "PBEsol": -0.63, "RPBE": -0.61, "optB86b-vdW": -0.65}, "r²SCAN mean Bader charges, e": {"Nb": 1.85, "C": -1.85}}, "values": {"migration barrier, eV": {"r²SCAN": 2.63, "PBEsol": 2.7, "RPBE": 2.48, "optB86b-vdW": 2.69, "HSE06": 2.67}, "binding energy of the lowest pair, eV": {"r²SCAN": -0.05, "PBEsol": -0.05, "RPBE": -0.04, "optB86b-vdW": -0.05}, "activation energy at a fixed concentration of vacancies, eV": {"r²SCAN": 2.69, "PBEsol": 2.75, "RPBE": 2.52, "optB86b-vdW": 2.74}, "r²SCAN binding energy of a pair 5.49 Å apart, eV": -0.05, "the path's highest hop that moves the guest": {"in which": "the guest moves 3.06 Å", "its top over the lowest pair, eV": {"r²SCAN": 2.25, "PBEsol": 2.41, "RPBE": 2.23, "optB86b-vdW": 2.45}}, "directions": "That barrier is for travel in all three dimensions."}, "rates": {"about": "Each is log₁₀ of a rate in s⁻¹, as ν exp(−E/kT) with that functional's energy. ν is 16 THz, the frequency in a sine-shaped well of the limiting hop's r²SCAN height, length and mass. That leaves out the entropy and the number of equivalent hops, which can add two or more decades, and an error of 0.1 eV is 0.75 decades at 400 °C.", "one pair's passages over the highest saddle": {"100 °C": {"r²SCAN": -22.4, "PBEsol": -23.3, "RPBE": -20.3, "optB86b-vdW": -23.1}, "400 °C": {"r²SCAN": -6.5, "PBEsol": -7.0, "RPBE": -5.4, "optB86b-vdW": -6.9}, "800 °C": {"r²SCAN": 0.8, "PBEsol": 0.5, "RPBE": 1.6, "optB86b-vdW": 0.6}}}, "the lowest form, in r²SCAN": {"form": "The guest is on a site of C, 0.01 Å from its centre. Empty site: C (5.5 Å from the guest).", "guest's nearest atoms' distances, Å": {"Nb": [2.43, 2.43, 2.43, 2.43, 2.43, 2.44]}, "guest's Bader charge, e": -0.89, "guest's Bader volume, Å³": 14.0, "guest's moment, μB": 0.0, "relaxation volume, Å³": 7.9, "atoms around the guest (x y z from it, Å)": "Nb 0.00 -2.43 0.00; Nb -2.43 0.00 0.00; Nb 2.43 0.00 0.00; Nb 0.00 2.43 0.00; Nb 0.01 0.01 -2.43; Nb 0.03 0.03 2.44; C 0.00 -2.24 2.24; C -2.24 0.00 2.24; C -2.24 -2.24 -0.01; C 2.24 2.24 0.00; C 2.25 -2.24 0.00; C -2.24 2.25 0.00; C 2.25 0.00 -2.25; C 0.00 2.25 -2.25; C -2.25 0.00 -2.25; C 0.00 -2.25 -2.25; C 2.25 0.01 2.25; C 0.01 2.25 2.25"}, "the highest saddle, in r²SCAN": {"on a hop in which": "an atom of C moves 1.88 Å", "that atom's nearest atoms' distances, Å": {"Nb": [2.01, 2.08, 2.09], "Cu": [2.01], "C": [2.53]}, "guest's nearest atoms' distances, Å": {"C": [2.01], "Nb": [2.4, 2.44, 2.44, 2.44, 2.46, 2.49]}, "guest's Bader charge, e": -0.73, "guest's Bader volume, Å³": 13.1, "guest's moment, μB": 0.0, "relaxation volume, Å³": 12.6, "atoms around the guest (x y z from it, Å)": "C 1.31 1.41 0.58; Nb -0.01 -0.17 2.39; Nb -0.27 2.42 -0.16; Nb -0.08 -0.12 -2.44; Nb 2.43 -0.24 -0.04; Nb -2.45 -0.11 0.00; Nb -0.07 -2.49 -0.03; C -0.09 2.16 -2.26; C 2.18 -0.11 -2.24; C -2.28 -0.08 2.22; C -2.38 2.16 -0.03; C 2.24 -0.18 2.30; C -0.06 -2.32 2.24; C 2.19 -2.38 -0.02; C -2.32 -0.11 -2.27; C -0.07 -2.35 -2.26; C -2.31 -2.34 -0.02"}, "path": {"about": "Energies here are r²SCAN's with the quicker settings, over form A, which is the lowest with the final ones. These hops can be repeated without end, and each round advances the guest by 1.58 Å along [1 1 0] on average.", "forms": {"A": {"energy, eV": 0.0, "form": "The guest is on a site of C, 0.01 Å from its centre. Empty site: C (5.5 Å from the guest)."}, "B": {"energy, eV": 0.4, "form": "The guest is on a site of C, 0.06 Å from its centre. Empty site: C (3.1 Å from the guest)."}, "C": {"energy, eV": 2.34, "form": "The guest is on a site of C, 0.02 Å from its centre. Empty or shared sites: C (3.2 Å from the guest), C (3.2 Å from the guest). An atom of C lies off the sites, 1.91 Å from the guest."}}, "hops": [{"from": "B", "to": "C", "in which": "an atom of C moves 1.88 Å", "top, eV": 2.62}, {"from": "C", "to": "B", "in which": "an atom of C moves 1.88 Å", "top, eV": 2.62}, {"from": "B", "to": "B", "in which": "the guest moves 3.06 Å", "top, eV": 2.26}]}, "notes_on_the_results": {"doubts": ["In PBEsol and RPBE, unlike r²SCAN, this ideal crystal would gain by forming vacancies or its elements at any chemical potentials, so they have no values at the limits. In PBEsol that may come only from a slight distortion of the perfect supercell."]}, "run_times": ["r²SCAN relaxation of the perfect supercell, in our DFT code (128 atoms): 99 s on 16 vCPUs (AMD EPYC).", "r²SCAN single points at the full cutoff, on the fine mesh with a search for lower electronic states, and on the coarse mesh, in our DFT code, 6 runs (127 to 128 atoms): 481 to 970 s each on 16 vCPUs (AMD EPYC).", "single points in PBEsol, RPBE, optB86b-vdW, in our DFT code, 4 runs (127 to 128 atoms): 107 to 596 s each on 8 vCPUs (AMD EPYC).", "relaxations of a reference crystal or molecule in each functional, in our DFT code, 8 runs (1 to 8 atoms): 4 to 13 s each on 8 vCPUs (AMD EPYC).", "a search for forms and paths with the learned potential PET-OMat-S 1.0, which only proposes structures (127 atoms): 613 s on 8 vCPUs (Intel Xeon).", "a stretch of the search for the lowest path, which is many r²SCAN relaxations and elastic bands, in our DFT code (127 atoms): 1,728 s on 16 vCPUs (AMD EPYC).", "single points in HSE06, in our DFT code (127 atoms): 54 s on one H200.", "a search for single sites' forms with the learned potential PET-OMat-S 1.0, which only proposes structures, 2 runs (127 to 128 atoms): 129 to 370 s each on 4 vCPUs (AMD EPYC).", "r²SCAN relaxations of one site, in our DFT code, 2 runs (127 to 128 atoms): 91 to 92 s each on 8 vCPUs (AMD EPYC)."]}